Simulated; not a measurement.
{"formula": "Pd3Pt2Au3", "space_group": "Immm", "property": "Mössbauer parameters", "of": {"nucleus": "197Au"}, "method": {"name": "r²SCAN", "program": "dft", "known_error": "Those of linear gold(I) were 11 to 38% too small, and those of square-planar gold(III) up to 1.9 mm/s off, most of all where the measured one is near zero."}, "notes": ["Spin–orbit coupling is left out, which can move the gradients at and beside Pt and Au. In our tests it moved some heavy elements' by next to nothing, and Bi's in Bi₂Se₃ by over half."], "caution": "Some of these results are doubtful; see the notes after them.", "values": {"sites": {"Au1": {"isomer_shift_mm_per_s": null, "quadrupole_splitting_mm_per_s": -0.2, "Vzz_1e21_V_per_m2": -1.81, "asymmetry": 0.56, "Vzz_axis": "along b"}, "Au2": {"isomer_shift_mm_per_s": null, "quadrupole_splitting_mm_per_s": -0.08, "Vzz_1e21_V_per_m2": -0.77, "asymmetry": 0.15, "Vzz_axis": "along a"}}}, "structure": {"cell": {"a": 3.958, "b": 3.972, "c": 16.209}, "sites": [["Pd", "2a", 0, 0, 0], ["Pd", "4j", 0.5, 0, 0.3734], ["Pt", "4i", 0, 0, 0.2498], ["Au", "2c", 0.5, 0.5, 0], ["Au", "4j", 0.5, 0, 0.1252]], "relaxed_in": "r²SCAN", "starting_structure": "a calculated one from the Alexandria database"}, "ground_state": {"method": "r²SCAN", "program": "dft", "energy_above_hull_meV_per_atom": 45, "magnetic_order": "none"}, "notes_on_the_results": {"notes": ["The parameters are for atoms at rest. Velocities are for the γ ray of 77.3 keV. The splitting has the sign of eQVzz, for the ground level's tabulated quadrupole moment Q of +547 mb (Stone, IAEA, INDC(NDS)-0833, 2021). A site's number counts its element's sites in the structure's order.", "At Au1 the isomer shift comes out as +0.34 mm/s.", "At Au2 the isomer shift comes out as +0.19 mm/s.", "At Au2, a coarser mesh of k-points changes the quadrupole splitting by 0.01 mm/s.", "By Löwdin's projections in the DFT code, Au1's d orbitals hold 9.73 electrons, and dxy + dx²−y² − (dxz + dyz)/2 − dz² is −0.01, with z along the axis of Vzz; Au2's d orbitals hold 9.70 electrons, and dxy + dx²−y² − (dxz + dyz)/2 − dz² is −0.01, with z along the axis of Vzz. These counts move charge from anions to cations, so they compare only between sites with like neighbours, and to about 0.03 electron. A positive imbalance makes Vzz more positive, but uneven p orbitals, which aren't counted, often outweigh it.", "The isomer shift is against a source in Pt, from the density at the nucleus by a straight line that is fitted to the measured shifts of 12 sites. It misses those by nearly a fifth of their range, so the shift isn't given as a value."]}, "run_times": {"this_property": ["r²SCAN single point with electric field gradients (8 atoms, 3,087 k-points): 91 s on 4 vCPUs (Intel Xeon).", "r²SCAN single point with electric field gradients on a coarser k-mesh as a check (8 atoms, 1,600 k-points): 2.1 min on 4 vCPUs (Intel Xeon).", "r²SCAN single point (8 atoms, 675 k-points): 44 s on 4 vCPUs (AMD EPYC).", "Together these used 17 vCPU-minutes."]}}